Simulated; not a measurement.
{"formula": "Ca3AgAu3", "space_group": "Imm2", "property": "optical response and colour of a metal", "method": {"name": "r²SCAN", "program": "dft", "known_error": "In our tests on 21 metals, its reflectance near 633 nm missed the measured one by 4 percentage points in the median, but by 19 to 28 in copper, TiN and AuAl₂, and in an earlier test by 38 in VN."}, "notes": ["The spectrum is that of independent particles, without local fields or spin–orbit coupling. The free electrons' damping isn't calculated, but taken as 0.1 eV. The transitions between bands are smeared by 0.1 eV, and their lifetimes, which would smooth peaks and dips, are left out.", "A reflectance is a flat surface's at normal incidence, and the colour is that of its mirror reflection in daylight. They and ε are means over polarisations. The film is free-standing and has that mean ε, and the sunlight is AM1.5G. The sphere is far smaller than the wavelength, and a value for a range is a mean over photon energy.", "r²SCAN puts the filled d bands of Au too high, so any transitions from them begin too low, in a true metal by some tenths of an eV.", "The lowest plasmon is taken as the first energy at which ε₁ rises through zero with an ε₂ under 2, or under 5 if that zero is sharp. The strongest peak of energy loss can lie far higher. Over 8 eV ε₁ often grazes zero, so the plasmon can be many eV wide, and another zero could have counted. Its energy hasn't been tested against measurement."], "values": {"unscreened_plasma_energy_of_free_electrons_eV": 4.36, "least_unscreened_plasma_energy_over_polarisations_eV": 3.69, "polarisation_of_plasmon_and_onset": "along b", "lowest_plasmon_eV": 8.08, "interband_onset_eV": null, "reflectance_percent": {"450 nm": 49, "550 nm": 61, "633 nm": 61, "650 nm": 61}, "permittivity_at_633_nm": {"ε1": -9.4, "ε2": 13}, "interband_ε2": {"0.5 eV": 38, "0.75 eV": 26, "1 eV": 26, "1.25 eV": 18, "1.5 eV": 19, "2 eV": 12, "3 eV": 6.5, "5 eV": 4.5}, "plasmonic_quality_−ε1/ε2_at_633_nm": 0.73, "colour_CIELAB": {"L*": 82, "a*": -2, "b*": 10, "C*": 11}, "sunlight_absorbed_by_an_opaque_piece_percent": 38, "daylight_through_a_10_nm_film_percent": 41, "width_of_hyperbolic_range_eV": 0.0, "absorption_of_a_small_sphere_in_water_um2_per_um3": {"400 to 700 nm": 33, "700 to 1350 nm": 7.5}, "mean_interband_ε2_from_800_to_2500_nm": 24}, "structure": {"cell": {"a": 3.904, "b": 4.437, "c": 19.895}, "sites": [["Ca", "2a", 0, 0, 0], ["Ca", "2a", 0, 0, 0.3779], ["Ca", "2b", 0, 0.5, 0.1814], ["Ag", "2b", 0, 0.5, 0.7561], ["Au", "2a", 0, 0, 0.5335], ["Au", "2a", 0, 0, 0.8415], ["Au", "2b", 0, 0.5, 0.6207]], "relaxed_in": "r²SCAN", "starting_structure": "a calculated one from the Alexandria database"}, "ground_state": {"method": "r²SCAN", "program": "dft", "energy_above_hull_meV_per_atom": 41, "magnetic_order": "none"}, "notes_on_the_results": {"notes": ["The free electrons' plasma energy is 4.36 eV (3.7 along a, 5.0 along b and 4.3 along c). The plasmon is given for light polarised along b, where the crystal conducts best. That polarisation's ε₁ first rises through zero at 4.07 eV, but with an ε₂ of 4.4 that is too damped to count as a plasmon. With such a loss a zero counts only if its width is under a fifth of its energy, and this one's width is 2.17 eV. The lowest zero that is sharp, or has little loss, is the plasmon at 8.08 eV.", "Up to 8 eV, the mean ε₂ of the transitions between bands has local peaks of 6.6 at 2.9 eV and 5.6 at 4.6 eV. For light polarised along b, the ε₂ of the transitions between bands is already over 1 at 0.3 eV, the lowest energy that is looked at, so no onset is given. A clear window, in which it stays under 1 just above the plasmon, is looked for only where the plasmon lies under 5 eV.", "At 633 nm, by axis, ε is −1.5 + 7.4i along a, −9.3 + 16i along b and −18 + 15i along c. Depending on the polarisation, it reflects 42% along a, 64% along b and 76% along c, a contrast of 34 points.", "Between 0.5 and 5 eV, a small sphere of it in water absorbs with its most prominent peak at 3.44 eV, where its cross-section for each volume is 68 μm² per μm³ and ε is −1.3 + 2.7i for the polarisation that absorbs most. The sphere's plasmon needs ε₁ near −3.5 and a small ε₂.", "From 4.39 eV to 6.17 eV, ε₁ is negative for one polarisation and positive for another, and that is the widest of several such stretches. But to count as hyperbolic it has to be larger in size than ε₂ in both, and no such range is 0.05 eV wide. Within that stretch it comes nearest at 5.01 eV, where ε is 1.1 + 4.2i along a, −1.1 + 4.3i along b and −0.32 + 4.9i along c."]}, "run_times": {"this_property": ["r²SCAN single point with independent-particle optics (7 atoms, 400 k-points, 119 bands, k·p interpolation between the k-points): 1.9 min on 4 vCPUs (AMD EPYC)."]}}